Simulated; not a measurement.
{"material": "P4/mmm FePt(100) on P6₃/mmc Sr(0001)", "family": "joints between two conductors", "design": {"substrate": "Sr", "film": "FePt", "fit": 1}, "method": "One abrupt interface between two stoichiometric slabs in vacuum, at 0 K, with the film strained to the substrate. Indices are on the axes of each space group's standard setting. Each crystal was relaxed beforehand in r²SCAN+rVV10 in VASP. The learned potential PET-MAD ranked its faces and endings, and with D3 chose the arrangement, and but for magnetic metals and some other magnets set the film's thinning and inner displacements and each slab's far face, which DFT holds as they are. r²SCAN+rVV10 in our DFT code (PAW, 480 eV, dipole correction) relaxed up to 6 Å on each side of the interface, and the same atoms of each slab alone, for up to three pairs of endings. The values are those of the pair with the highest work of separation less the cost of its two cuts, which is the potential's less what the bare slabs gain in DFT.", "check_against_measurements": {"summary": "The works were compared with published values for 30 pairs. The 6 pairs of solid elements, whose values rest on estimated surface energies, were 0.27 J/m² off (root mean square), but the 24 of a metal on a carbide, nitride or boride, mostly measured as liquid drops and then raised by 28% (the median by which the solid metals' calculated surface energies exceed their liquids' measured surface tensions), were 1.3 J/m² too high on average, and their differences hardly beat predicting none (1.15 against 1.26 J/m²). The work functions of 41 faces, nearly all of elements, were 0.31 eV off, and 0.11 eV too low on average. Works between other compounds, and the distance, are unchecked. About a fifth of the library was added after this comparison: most of its magnets, ordered alloys and semimetals, every crystal of over 24 atoms, and those with Pr, Nd or a noble gas.", "properties": {"work of separation": {"bar": "missed, with an error in a change of 1.18 J/m², against a bar of 0.45 and 1.44 for predicting no change", "least_change_taken_as_resolved": "1.45 J/m²"}, "contact potential": {"bar": "missed, with an error in a change of 0.41 eV, against a bar of 0.30 and 0.82 for predicting no change", "least_change_taken_as_resolved": "0.45 eV"}}}, "warnings": ["Nothing tests how far the two crystals would react in time, or whether this interface could be grown. Other faces, endings or oxygen contents can give very different values."], "substrate": {"formula": "Sr", "space_group": "P6_3/mmc", "lattice_lengths_A": [4.275, 4.275, 7.102], "face": "(0001)", "cells_in_the_ending": 1, "outer_planes_before_relaxing": "Sr, Sr at 3.6 Å", "bare_work_function_eV": 2.81}, "film": {"formula": "FePt", "space_group": "P4/mmm", "lattice_lengths_A": [2.727, 2.727, 3.709], "face": "(100)", "cells_in_the_ending": 1, "outer_planes_before_relaxing": "Pt, Fe at 1.4 Å, Pt at 2.7 Å", "on_the_relaxed_bare_face": "each element's outermost atom lies at a depth of 0.0 Å for Pt and 1.2 Å for Fe", "note": "The lattice lengths are the unstrained crystal's, and the bare levels the strained film's.", "bare_work_function_eV": 4.57}, "fit": "6 cells of FePt(100) on 4 of Sr(0001), with [001] along [1-100], in 63.3 Å² and 76 atoms; the film is strained by +4.5% and −0.2% in the plane and −2.4% along its normal", "values": {"work_of_separation_J_per_m2": 3.33, "shortest_distance_across_A": 2.94, "contact_potential_eV": 1.75}, "standard_errors": {}, "definitions": {"work_of_separation_J_per_m2": "The energy to part the interface into two relaxed slabs, with the film still strained.", "shortest_distance_across_A": "The shortest distance between an atom of the substrate and one of the film.", "contact_potential_eV": "The film's work function less the substrate's, on the bare faces that join."}, "search": ["the learned potential PET-MAD, with D3's dispersion, relaxed 32 placings of 2 pairs of endings, and has a work of separation of 3.15 J/m² for this one", "Sr ends, before relaxing and in one cell of its face, in Sr, Sr at 3.6 Å", "FePt ends, before relaxing and in one cell of its face, in Pt, Fe at 1.4 Å, Pt at 2.7 Å", "FePt's (100) is (110) on the fcc-like axes that are often used for it", "the potential has no spin, and was given Cr in place of Fe", "in the search, ferromagnetic FePt kept its bulk's structure throughout"], "other_endings": ["1 more pair of endings gave no result in DFT"], "bonding": "shortest distance across 2.94 Å (Pt–Sr, the film's atom first); contacts within 1.17 times their covalent radii and 0.7 Å of both atoms' shortest: Pt–Sr 25.3 per nm² at 2.94–3.42 Å, Fe–Sr 9.5 per nm² at 3.29–3.57 Å", "structure": {"cell_A": [[0.0, 7.405, 0.0], [-8.551, 0.0, 0.0], [0.0, 0.0, 38.4]], "symbols": "Sr Sr Sr Sr Sr Sr Sr Sr Sr Sr Sr Sr Sr Sr Sr Sr Fe Pt Fe Pt Fe Pt Fe Pt Fe Pt Fe Pt Fe Pt Fe Pt Fe Pt Fe Pt Fe Pt Fe Pt Fe Pt Fe Pt Fe Pt Fe Pt Fe Pt Fe Pt Fe Pt Fe Pt Fe Pt Fe Pt Fe Pt Fe Pt Fe Pt Fe Pt Fe Pt Fe Pt Fe Pt Fe Pt", "substrate_atoms": 16, "positions_from_the_learned_potential_A": [[-4.27, 2.47, 6.81], [-2.13, 1.24, 10.26], [-4.28, 2.46, 13.74], [-2.24, 1.18, 17.46], [-6.4, 6.17, 6.81], [-4.27, 4.95, 10.26], [-6.41, 6.18, 13.76], [-4.14, 4.88, 17.45], [-8.54, 2.47, 6.81], [-6.41, 1.24, 10.26], [-0.0, 2.48, 13.76], [-6.3, 1.18, 17.53], [-2.13, 6.17, 6.81], [-8.54, 4.95, 10.26], [-2.13, 6.16, 13.74], [-0.06, 4.89, 17.54], [-0.32, 4.88, 31.59], [-1.74, 6.73, 30.26], [-0.32, 4.88, 28.93], [-1.74, 6.73, 27.6], [-0.32, 4.88, 26.26], [-1.74, 6.73, 24.93], [-0.32, 4.88, 23.6], [-1.74, 6.73, 22.27], [-0.32, 4.88, 20.94], [-1.74, 6.73, 19.61], [-0.32, 1.18, 31.59], [-1.74, 3.03, 30.26], [-0.32, 1.18, 28.93], [-1.74, 3.03, 27.6], [-0.32, 1.18, 26.26], [-1.74, 3.03, 24.93], [-0.32, 1.18, 23.6], [-1.74, 3.03, 22.27], [-0.32, 1.18, 20.94], [-1.74, 3.03, 19.61], [-3.17, 4.88, 31.59], [-4.59, 6.73, 30.26], [-3.17, 4.88, 28.93], [-4.59, 6.73, 27.6], [-3.17, 4.88, 26.26], [-4.59, 6.73, 24.93], [-3.17, 4.88, 23.6], [-4.59, 6.73, 22.27], [-3.17, 4.88, 20.94], [-4.59, 6.73, 19.61], [-3.17, 1.18, 31.59], [-4.59, 3.03, 30.26], [-3.17, 1.18, 28.93], [-4.59, 3.03, 27.6], [-3.17, 1.18, 26.26], [-4.59, 3.03, 24.93], [-3.17, 1.18, 23.6], [-4.59, 3.03, 22.27], [-3.17, 1.18, 20.94], [-4.59, 3.03, 19.61], [-6.02, 4.88, 31.59], [-7.44, 6.73, 30.26], [-6.02, 4.88, 28.93], [-7.44, 6.73, 27.6], [-6.02, 4.88, 26.26], [-7.44, 6.73, 24.93], [-6.02, 4.88, 23.6], [-7.44, 6.73, 22.27], [-6.02, 4.88, 20.94], [-7.44, 6.73, 19.61], [-6.02, 1.18, 31.59], [-7.44, 3.03, 30.26], [-6.02, 1.18, 28.93], [-7.44, 3.03, 27.6], [-6.02, 1.18, 26.26], [-7.44, 3.03, 24.93], [-6.02, 1.18, 23.6], [-7.44, 3.03, 22.27], [-6.02, 1.18, 20.94], [-7.44, 3.03, 19.61]], "relaxed_positions_A": [[-4.27, 2.47, 6.81], [-2.13, 1.24, 10.26], [-4.26, 2.5, 13.8], [-2.24, 1.2, 17.59], [-6.4, 6.17, 6.81], [-4.27, 4.95, 10.26], [-6.39, 6.18, 13.78], [-4.14, 4.9, 17.6], [-8.54, 2.47, 6.81], [-6.41, 1.24, 10.26], [-0.0, 2.48, 13.78], [-6.36, 1.2, 17.43], [-2.13, 6.17, 6.81], [-8.54, 4.95, 10.26], [-2.13, 6.2, 13.8], [-0.02, 4.9, 17.42], [-0.32, 4.89, 31.57], [-1.75, 6.75, 30.24], [-0.32, 4.89, 28.91], [-1.75, 6.75, 27.58], [-0.32, 4.89, 26.25], [-1.75, 6.75, 24.92], [-0.32, 4.89, 23.63], [-1.74, 6.73, 22.23], [-0.2, 4.9, 20.9], [-1.77, 6.42, 19.51], [-0.32, 1.19, 31.57], [-1.75, 3.04, 30.24], [-0.32, 1.19, 28.91], [-1.75, 3.04, 27.58], [-0.32, 1.19, 26.25], [-1.75, 3.04, 24.92], [-0.33, 1.19, 23.57], [-1.74, 3.06, 22.23], [-0.45, 1.19, 20.68], [-1.76, 3.37, 19.52], [-3.17, 4.89, 31.57], [-4.6, 6.75, 30.24], [-3.17, 4.89, 28.91], [-4.6, 6.75, 27.58], [-3.17, 4.89, 26.25], [-4.6, 6.75, 24.92], [-3.18, 4.89, 23.6], [-4.6, 6.77, 22.23], [-3.41, 4.89, 20.82], [-4.58, 7.08, 19.52], [-3.17, 1.19, 31.57], [-4.6, 3.04, 30.24], [-3.17, 1.19, 28.91], [-4.6, 3.04, 27.58], [-3.17, 1.19, 26.25], [-4.6, 3.04, 24.92], [-3.16, 1.19, 23.61], [-4.6, 3.02, 22.23], [-2.92, 1.19, 20.81], [-4.58, 2.71, 19.52], [-6.02, 4.89, 31.57], [-7.45, 6.75, 30.24], [-6.02, 4.89, 28.91], [-7.45, 6.75, 27.58], [-6.02, 4.89, 26.25], [-7.45, 6.75, 24.92], [-6.01, 4.89, 23.57], [-7.45, 6.75, 22.24], [-5.88, 4.89, 20.69], [-7.44, 6.73, 19.52], [-6.02, 1.19, 31.57], [-7.45, 3.04, 30.24], [-6.02, 1.19, 28.91], [-7.45, 3.04, 27.58], [-6.02, 1.19, 26.25], [-7.45, 3.04, 24.92], [-6.02, 1.19, 23.63], [-7.45, 3.04, 22.24], [-6.16, 1.19, 20.89], [-7.45, 3.06, 19.52]], "largest_force_eV_per_A": 0.077}, "run_times": ["structure search with the learned potential PET-MAD and D3 (76 atoms): 89 s on 16 vCPUs (AMD EPYC).", "r²SCAN+rVV10 relaxation of a slab in our DFT code (76 atoms): 5,584 s on 16 vCPUs (AMD EPYC).", "r²SCAN+rVV10 relaxation of a slab in our DFT code, 3 runs (60 to 76 atoms): 62 to 2,377 s each on 16 vCPUs (AMD EPYC).", "r²SCAN+rVV10 single point of a slab in our DFT code, 3 runs (60 to 76 atoms): 118 to 1,316 s each on 16 vCPUs (AMD EPYC, Intel Xeon).", "r²SCAN+rVV10 relaxation of a slab in our DFT code (16 atoms): 18 s on 16 vCPUs (AMD EPYC).", "r²SCAN+rVV10 single point of a slab in our DFT code (16 atoms): 29 s on 16 vCPUs (AMD EPYC).", "a step, with no result: 5,164 s on 16 vCPUs (AMD EPYC)."]}